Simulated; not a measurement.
{"formula": "SrMg2NiF8", "space_group": "Cmmm", "property": "surface energy and band edges", "of": {"face": "(0 1 0)", "termination": "F, with F at 0.22 Å and SrMg2NiF4 at 1.39 Å beneath it as cut"}, "method": {"name": "r²SCAN+U (U = 2.4 eV on Ni) on a slab, with HSE06 for the band edges that are marked so", "program": "dft", "known_error": "Magnets with a gap are untested, and on ten faces of other crystals ionisation energies were on average 0.8 eV too low in r²SCAN and 0.4 eV off in HSE06, and up to 1.7 and 1.1 too low. No slab in those tests had a U."}, "notes": ["The slab was started in the crystal's magnetic order, and no other was tried at the face.", "The band edges are the crystal's own, and leave out the face's states in the gap.", "The moments are sizes, for each element's outermost atoms, however deep those lie. Each is within a sphere whose radius is about 0.4 of its atom's shortest bond, so a change in that bond at the face changes the value by that alone.", "The cut breaks 4.5 Ni–F (2.11 Å) and 4.5 Sr–F (2.33 Å) bonds per nm², for the two new faces together.", "With a U, the d or f electrons at a face may have several states, and no other was sought.", "The slab is bare and stoichiometric. A learned potential (PET-OMat) chose its cut and starting positions, from which r²SCAN+U relaxed it, with its middle held. A reconstruction may have been missed.", "The remaining notes are on the crystal's structure and ground state.", "In our tests on five chlorides and bromides, the gap in r²SCAN with a U was up to 1.5 eV too narrow. We have tested no fluoride, whose gap may be several eV too narrow.", "r²SCAN+U can choose the wrong magnetic order, or give one to a crystal that really has none."], "caution": "The crystal's structure or ground state is in some doubt; see the notes after the results.", "values": {"surface_energy_J_per_m2": 0.51, "ionisation_energy_eV": 7.94, "electron_affinity_eV": 2.59, "ionisation_energy_hse06_eV": 8.53, "electron_affinity_hse06_eV": 2.03, "gap_at_face_eV": 4.34, "filled_surface_states_above_valence_top_eV": 0.12, "empty_surface_states_below_conduction_bottom_eV": 0.89, "tensile_surface_stress_averaged_over_directions_N_per_m": 0.3, "outer_atoms_move_out_from_slab_middle_A": {"F": -0.19}, "moment_within_spheres_of_topmost_atoms_μB": {"Ni": 1.72}, "their_moment_within_spheres_in_the_crystal_μB": {"Ni": 1.76}}, "structure": {"cell": {"a": 6.789, "b": 7, "c": 6.477}, "sites": [["Sr", "2a", 0, 0, 0], ["Mg", "4l", 0, 0.5, 0.2648], ["Ni", "2d", 0, 0, 0.5], ["F", "4i", 0, 0.3327, 0], ["F", "4j", 0, 0.3014, 0.5], ["F", "8o", 0.2129, 0, 0.2864]], "relaxed_in": "r²SCAN+U (U = 2.4 eV on Ni)", "starting_structure": "a calculated one from the Alexandria database", "slab": {"atoms": 120, "thickness_A": 17.5, "surface_cell": {"a": 9.38, "b": 9.38, "gamma": 87.3}}}, "ground_state": {"method": "r²SCAN+U", "program": "dft", "energy_above_hull_meV_per_atom": 94, "magnetic_order": "antiferromagnetic", "kind_of_order_is_decided_in_this_method": false}, "notes_on_the_results": {"notes": ["The remaining notes are on the crystal's structure and ground state.", "The magnetic order is undecided, since the lowest states are too close to rank with confidence.", "The gap depends on the order: in r²SCAN+U and on the same k-points, another state, with a net moment of 2.0 μB per formula unit, has a gap that is 0.14 eV narrower."]}, "run_times": {"this_property": ["The learned potential PET-OMat, first guess at the structure, which DFT may not use (24 atoms): 10 s on 4 vCPUs (Intel Xeon).", "The learned potential PET-OMat, screening and relaxations of candidate slabs, 4 runs: from 2.0 min (at most 96 atoms, 1 face) to 8.1 min (at most 200 atoms, 5 faces) on 16 vCPUs (AMD EPYC), summing to 20 min.", "r²SCAN+U relaxation in a fixed cell, 7 runs (spin-polarised, cell with vacuum): from 35 s (72 atoms, 4 k-points, 6 steps) to 3.0 min (120 atoms, 4 k-points, 5 steps) on 16 vCPUs, summing to 12 min.", "r²SCAN+U single point, 14 runs (spin-polarised): from 9 s (24 atoms, 63 k-points) to 3.6 min (48 atoms, 15 k-points, cell with vacuum) on 16 vCPUs, summing to 14 min.", "r²SCAN+U single point with band energies, 3 runs (spin-polarised, cell with vacuum): from 65 s (120 atoms, 9 k-points, bands at 10 k-points) to 5.1 min (72 atoms, 15 k-points, bands at 29 k-points) on 16 vCPUs, summing to 10 min.", "r²SCAN+U single point with band energies, 2 runs (24 atoms, bands at 1 k-point, spin-polarised): 15 s (30 k-points) and 36 s (16 k-points) on 4 vCPUs.", "HSE06 single point, 3 runs (spin-polarised): from 33 s (24 atoms, 16 k-points) to 2.8 min (72 atoms, 4 k-points, cell with vacuum) on 16 vCPUs (AMD EPYC), summing to 5.6 min.", "Together these used 16 vCPU-hours.", "These runs were for 4 cuts of its faces together."]}}